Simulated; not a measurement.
{"formula": "MgAu6Ge", "space_group": "I4/mmm", "property": "Mössbauer parameters", "of": {"nucleus": "197Au"}, "method": {"name": "r²SCAN", "program": "dft", "known_error": "Those of linear gold(I) were 11 to 38% too small, and those of square-planar gold(III) up to 1.9 mm/s off, most of all where the measured one is near zero."}, "notes": ["Spin–orbit coupling is left out, which can move the gradients at and beside Au. In our tests it moved some heavy elements' by next to nothing, and Bi's in Bi₂Se₃ by over half."], "caution": "Some of these results are doubtful; see the notes after them.", "values": {"sites": {"Au1": {"isomer_shift_mm_per_s": null, "quadrupole_splitting_mm_per_s": 0.26, "Vzz_1e21_V_per_m2": 2.49, "asymmetry": 0.07, "Vzz_axis": "along c (along its bonds to Ge and Mg)"}, "Au2": {"isomer_shift_mm_per_s": null, "quadrupole_splitting_mm_per_s": -1.62, "Vzz_1e21_V_per_m2": -15.2, "asymmetry": 0.06, "Vzz_axis": "along c (towards a neighbouring Au)"}}}, "structure": {"cell": {"a": 4.983, "c": 11.474}, "sites": [["Mg", "2a", 0, 0, 0], ["Au", "4e", 0, 0, 0.2464], ["Au", "8g", 0, 0.5, 0.123], ["Ge", "2b", 0, 0, 0.5]], "relaxed_in": "r²SCAN", "starting_structure": "a calculated one from the Alexandria database"}, "ground_state": {"method": "r²SCAN", "program": "dft", "energy_above_hull_meV_per_atom": 92, "magnetic_order": "none"}, "notes_on_the_results": {"notes": ["The parameters are for atoms at rest. Velocities are for the γ ray of 77.3 keV. The splitting has the sign of eQVzz, for the ground level's tabulated quadrupole moment Q of +547 mb (Stone, IAEA, INDC(NDS)-0833, 2021). A site's number counts its element's sites in the structure's order.", "At Au1 the isomer shift comes out as +0.30 mm/s.", "At Au1, a coarser mesh of k-points changes the quadrupole splitting by 0.03 mm/s.", "At Au2 the isomer shift comes out as +1.60 mm/s.", "By Löwdin's projections in the DFT code, Au1's d orbitals hold 9.78 electrons, and dxy + dx²−y² − (dxz + dyz)/2 − dz² is +0.02, with z along the axis of Vzz; Au2's d orbitals hold 9.74 electrons, and dxy + dx²−y² − (dxz + dyz)/2 − dz² is +0.01, with z along the axis of Vzz. These counts move charge from anions to cations, so they compare only between sites with like neighbours, and to about 0.03 electron. A positive imbalance makes Vzz more positive, but uneven p orbitals, which aren't counted, often outweigh it.", "The isomer shift is against a source in Pt, from the density at the nucleus by a straight line that is fitted to the measured shifts of 12 sites. It misses those by nearly a fifth of their range, so the shift isn't given as a value.", "The remaining notes are on the crystal's structure and ground state.", "The crystal's relaxation began in space group Fmmm with 8 atoms in the primitive cell, and ended within 0.03 Å of the higher symmetry of space group I4/mmm."]}, "run_times": {"this_property": ["r²SCAN single point with electric field gradients (8 atoms, 2,880 k-points): 3.3 min on 4 vCPUs (Intel Xeon).", "r²SCAN single point with electric field gradients on a coarser k-mesh as a check (8 atoms, 1,440 k-points): 39 s on 4 vCPUs (Intel Xeon).", "r²SCAN single point (8 atoms, 600 k-points): 35 s on 4 vCPUs (AMD EPYC).", "Together these used 18 vCPU-minutes."]}}